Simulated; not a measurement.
{"formula": "Cs4ZnO3", "space_group": "P2_1/c", "property": "band gap under pressure", "method": {"name": "r²SCAN+rVV10, from cells of slightly less and more volume with the shape and atoms relaxed, at 0 K", "program": "dft", "known_error": "In our tests of r²SCAN on nine mostly stiff crystals without moments, the gap's dE/d ln V was on average 1.0 eV from the measured one and its dE/dP 7 meV per GPa, though a soft crystal's error per GPa can be many times that."}, "notes": ["The remaining notes are on the crystal's structure and ground state.", "The gap of an oxide of Zn, Cd, In or tetravalent Sn in r²SCAN+rVV10 is often half the real one."], "structure": {"cell": {"a": 7.057, "b": 18.32, "c": 6.971, "beta": 114.91}, "sites": [["Cs", "4e", 0.153, 0.0756, 0.1557], ["Cs", "4e", 0.2067, 0.6976, 0.1745], ["Cs", "4e", 0.2979, 0.5008, 0.2047], ["Cs", "4e", 0.3258, 0.196, 0.7881], ["Zn", "4e", 0.2857, 0.6163, 0.7865], ["O", "4e", 0.035, 0.5933, 0.8096], ["O", "4e", 0.3086, 0.6004, 0.5286], ["O", "4e", 0.4905, 0.161, 0.4825]], "relaxed_in": "r²SCAN+rVV10", "starting_structure": "a calculated one from the Materials Project"}, "values": {"gap_slope_with_pressure_meV_per_GPa": 177, "gap_slope_with_log_volume_eV": -4.89, "least_direct_gap_slope_with_log_volume_eV": -5.17, "hydrostatic_bulk_modulus_GPa": 27.6}, "ground_state": {"method": "r²SCAN+rVV10", "program": "dft", "energy_above_hull_meV_per_atom": 0, "band_gap_eV": 2.35, "magnetic_order": "none"}, "notes_on_the_results": {"notes": ["With 2% less and more volume (steps of 0.02 in ln V), and the shape and atoms relaxed, the pressure changes by +0.58 and −0.52 GPa, which is a bulk modulus of 27.6 GPa. Each 1% of volume changes a by 0.36%, b by 0.48% and c by 0.30%, and the angles too.", "The r²SCAN+rVV10 gap changes by +100 meV when squeezed and by −96 meV when stretched, so dE/d ln V is −4.89 eV and dE/dP is 177.4 meV per GPa.", "The least direct gap changes by +105 meV when squeezed and by −102 meV when stretched, so its dE/d ln V is −5.17 eV and its dE/dP is 187.7 meV per GPa."]}, "run_times": {"this_property": ["r²SCAN+rVV10 relaxation in a fixed cell, 9 runs (32 atoms, 60 k-points): from 17 s (2 steps) to 84 s (5 steps) on 16 vCPUs, summing to 6.0 min.", "r²SCAN+rVV10 single point with band energies, 3 runs (32 atoms, 12 k-points, bands at 42 k-points): 15 to 23 s each on 16 vCPUs, summing to 61 s.", "Together these used 1.9 vCPU-hours."]}}